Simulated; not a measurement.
{"formula": "GaVO4", "space_group": "I-4", "property": "Seebeck coefficient against doping and temperature", "of": {"carriers": "electrons"}, "method": {"name": "Boltzmann equation at a constant relaxation time, on HSE06's bands with spin–orbit coupling, as our own script fitted them to its levels and r²SCAN's", "program": "The DFT code and BoltzTraP2 26.3.1", "known_error": "In our only tests with gaps over 1 eV in r²SCAN, on three oxides and TiCoSb, whose gaps reach 2.2 eV, it fell short of all 14 measured coefficients, typically by a third."}, "notes": ["BoltzTraP2 interpolated the bands from 89 k-points that symmetry leaves distinct, and misses further points near the edges by about 1 meV.", "Each mass is that of one parabolic band with as many electrons and the same conductivity or Seebeck coefficient.", "The values without an axis are for grains of all orientations side by side.", "While one sign of carrier conducts, the coefficient depends on how the relaxation time changes with energy, and not on its length. The second set of values has scattering in proportion to the density of states, which in doped crystals missed measurements by more, nearly always falling short, and sometimes had the wrong sign.", "The highest power factor is sought among the dopings of 10¹⁷ to 10²¹ per cm³ that give the coefficient the carriers' own sign, and leave the Fermi level within 0.5 eV of the gap.", "Doping only moves the Fermi level in the static crystal's bands, which is crude at 10²¹ per cm³. Phonon drag and polarons are left out, and whether the crystal can be so doped or so heated isn't calculated.", "The remaining notes are on the crystal's structure and ground state.", "In our tests on thirteen oxides of pentavalent V, the gap in r²SCAN was from 13% narrower than the measured one to 30% wider, and more often wider."], "structure": {"cell": {"a": 5.391, "c": 8.034}, "sites": [["Ga", "2a", 0, 0, 0], ["V", "2c", 0, 0.5, 0.25], ["O", "8g", 0.0981, 0.2597, 0.1292]], "relaxed_in": "r²SCAN", "starting_structure": "a calculated one, made by putting other elements into a structure from the Materials Project or the Crystallography Open Database and relaxing it with the learned potential PET-OMat"}, "values": {"net_doping_per_cm3": [1e+18, 1e+19, 1e+20, 1e+21], "seebeck_coefficient_microvolt_per_K": {"300 K": [-579, -382, -194, -60], "600 K": [-673, -475, -281, -112], "900 K": [-730, -532, -335, -153]}, "seebeck_coefficient_with_scattering_by_density_of_states_microvolt_per_K": {"300 K": [-522, -325, -143, -17], "600 K": [-610, -412, -218, -48], "900 K": [-663, -465, -268, -84]}, "seebeck_coefficient_by_axis_microvolt_per_K": {"a": {"300 K": [-582, -385, -197, -63], "600 K": [-678, -480, -286, -118], "900 K": [-736, -538, -341, -159]}, "c": {"300 K": [-574, -377, -189, -54], "600 K": [-665, -467, -272, -103], "900 K": [-720, -522, -325, -142]}}, "conductivity_over_relaxation_time_1e18_per_ohm_m_s": {"300 K": [0.013, 0.13, 1.3, 10], "600 K": [0.011, 0.11, 1.1, 8.7], "900 K": [0.0086, 0.086, 0.84, 7.0]}, "conductivity_over_relaxation_time_by_axis_1e18_per_ohm_m_s": {"a": {"300 K": [0.012, 0.12, 1.2, 9.7], "600 K": [0.01, 0.1, 1.0, 8.4], "900 K": [0.0082, 0.082, 0.8, 6.8]}, "c": {"300 K": [0.016, 0.16, 1.6, 11], "600 K": [0.013, 0.13, 1.2, 9.4], "900 K": [0.0095, 0.095, 0.92, 7.3]}}, "fermi_level_above_the_conduction_band_bottom_eV": {"300 K": [-0.11, -0.05, 0.02, 0.16], "600 K": [-0.28, -0.16, -0.04, 0.13], "900 K": [-0.48, -0.3, -0.12, 0.09]}, "conductivity_mass_in_electron_masses": {"300 K": [2.1, 2.1, 2.2, 2.8], "600 K": [2.5, 2.5, 2.6, 3.2], "900 K": [3.3, 3.3, 3.4, 4.1]}, "seebeck_mass_in_electron_masses": {"300 K": [1.9, 1.9, 2.0, 2.0], "600 K": [2.0, 2.0, 2.0, 2.1], "900 K": [2.1, 2.1, 2.1, 2.1]}, "highest_power_factor_over_relaxation_time_1e10_W_per_m_K2_s": {"300 K": 5.2, "600 K": 12, "900 K": 17}, "doping_at_that_power_factor_per_cm3": {"300 K": 2e+20, "600 K": 5e+20, "900 K": 7e+20}, "seebeck_coefficient_at_that_power_factor_microvolt_per_K": {"300 K": -139, "600 K": -157, "900 K": -175}, "gap_of_these_bands_eV": 5.01}, "ground_state": {"method": "r²SCAN", "program": "dft", "energy_above_hull_meV_per_atom": 37, "magnetic_order": "none"}, "notes_on_the_results": {"notes": ["The bands are r²SCAN's, corrected by a fit to HSE06's own levels at 62 k-points. Near the edges the fit misses a point that is left out of it by about 1 meV, on average.", "The bands have a gap of 5.01 eV, against a gap of 3.78 eV in r²SCAN with spin–orbit coupling.", "Within 0.3 eV of their bottom, the conduction bands have minima at the zone-boundary point k = (0, 0, 1) (one valley). Here k is in the reciprocal axes of the conventional cell. Valleys with a barrier of under 15 meV between them count as one.", "The remaining notes are on the crystal's structure and ground state.", "The crystal lies 37 meV per atom above another structure of this formula, one built by analogy with a form of InVO₄, in space group Cmcm."]}, "run_times": {"this_property": ["r²SCAN+SOC single point with band energies, 2 runs (6 atoms, 75 k-points): 7 s (bands at 48 k-points) and 10 s (bands at 81 k-points) on 16 vCPUs (AMD EPYC).", "r²SCAN+SOC single point with band energies, 2 runs (6 atoms, 75 k-points): 8 s (bands at 4 k-points) and 11 s (bands at 14 k-points) on 4 vCPUs (AMD EPYC).", "Gaussian-process model of a hybrid's correction to the bands, 3 runs: 1 to 2 s each on 4 vCPUs (AMD EPYC), summing to 5 s.", "HSE06+SOC single point with band energies, 2 runs (6 atoms, 4×4×4 k-mesh, light settings): 49 s (bands at 20 k-points) and 59 s (bands at 28 k-points) on 16 vCPUs (AMD EPYC).", "BoltzTraP2, band interpolation and Boltzmann transport (6 atoms, 16 bands, 89 irreducible k-points): 9 s on 4 vCPUs (AMD EPYC).", "BoltzTraP2, band interpolation and search for valleys (6 atoms, 16 bands, 89 irreducible k-points): 3 s on 4 vCPUs (AMD EPYC).", "Together these used 36 vCPU-minutes."]}}